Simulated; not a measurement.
{"material": "amorphous Sb₂₀Ge₁₆Se₆₄", "nominal_atomic_percent": {"Ge": 16.0, "Sb": 20.0, "Se": 64.0}, "how_its_cells_were_made": "A learned potential (a NEP) cooled 6 melts of about 100 atoms (starting temperature 1200 K) at 0.7 K/ps, under 0.3 GPa, and another, PET-MAD, annealed them. VASP, in r²SCAN+rVV10 without spin, then relaxed each glass's atoms and volume at 0 K. The melts were cooled under a load, which was chosen to bring six trial glasses near their measured densities. So fast a quench leaves more disorder than a real glass has, and the composition may really crystallise or unmix.", "cells": 6, "density": {"method": "The volume that VASP's r²SCAN+rVV10 gave after the learned potential's quench.", "known_error": "It was about 4% under the measured density in 32 chalcogenide glasses and films.", "g_per_cm3": 4.68}, "thermal_conductivity": {"method": "Calculated by the harmonic theory of Allen and Feldman, in r²SCAN+rVV10 without spin, by our plane-wave PAW DFT code. That relaxed each cell's atoms again at its volume, to 0.003 eV/Å, and found its force constants by perturbation theory, at 300 eV and Γ. They were interpolated to 4×4×4 wavevectors, with the long-ranged forces of the Born charges. Those forces are left out in cell 5, where the filled and empty levels at that k-point, which may be a defect's, lie within 0.5 eV, and the levels there are smeared by 0.05 eV. A mode's diffusivity sums its couplings to the others by the heat flux, and we gave that sum's delta function a Gaussian's standard deviation of 0.37 to 0.38 meV, which is four spacings of the lower half of the modes. The modes have Bose–Einstein statistics, and the structure is frozen at every temperature. Anharmonicity, the long free paths of sound waves, any electrons' heat and a film's interfaces are left out.", "known_error": "It usually reads low, and it failed its check on changes. For about 35 chalcogenide glasses and films at room temperature, it gave a median of about 0.75 of the measured value, and 0.6 to 1.15 for eight in ten. Most bulk selenides read about 0.7, as did Ge₂Sb₂Te₅, the best-measured film, while one laboratory's films and two Te-rich glasses mostly read high. It followed the changes among bulk Ge–Ga–Se glasses, but among like tellurides it did worse than assuming none. Other temperatures are unchecked, and many such glasses soften or crystallise below 600 K.", "numerical_tests": "In tests on about ten chalcogenide cells, another k-point moved the value at 300 K by up to 4%, and the recommended 500 eV by about 1% at most. Leaving out the Born charges' forces lowered it by 2 to 6%. VASP's force constants, with our own sum, gave 7% more in one cell. Twice the atoms moved GeSe₂'s by −1 ± 3%.", "cautions": ["Some of these results are doubtful; see the notes after them."], "at_300_k_w_per_m_k": 0.148, "its_standard_error_over_the_cells": 0.002, "by_cell_at_300_k_w_per_m_k": {"1": 0.15, "2": 0.138, "3": 0.152, "4": 0.145, "5": 0.151, "6": 0.153}, "thermal_diffusivity_at_300_k_mm2_per_s": 0.115, "by_temperature_w_per_m_k": {"100 K": 0.133, "150 K": 0.141, "200 K": 0.145, "250 K": 0.147, "300 K": 0.148, "400 K": 0.149, "500 K": 0.15, "600 K": 0.15}, "notes_on_the_results": {"cautions": ["In cell 1, some interpolated modes away from Γ are imaginary, and are left out."]}}, "minimum_thermal_conductivity": {"method": "Cahill and Pohl's formula, for comparison, with the speeds of sound from Voigt's averages of VASP's r²SCAN+rVV10 elastic constants. For those a learned potential proposed how the ions follow a strain.", "known_error": "It reads high. For about 35 chalcogenides, the value at 300 K was a median 1.3 times the measured one, and 1.1 to 2.1 for eight in ten. Such cells' Young's moduli average about 14% under the measured ones, so the speeds are probably a little low.", "longitudinal_and_transverse_speeds_km_per_s": [2.19, 1.19], "at_300_k_w_per_m_k": 0.26, "at_high_temperature_w_per_m_k": 0.26}, "thermodynamics": {"method": "Our harmonic sums over the same r²SCAN+rVV10 modes of our DFT code, at constant volume.", "known_error": "They weren't checked against measurements. They leave out anharmonicity, expansion, the glass transition and the configurational entropy.", "heat_capacity_j_per_g_k": {"100 K": 0.206, "150 K": 0.242, "200 K": 0.26, "250 K": 0.269, "300 K": 0.275, "400 K": 0.28, "500 K": 0.283, "600 K": 0.285}, "vibrational_entropy_at_300_k_j_per_k_and_mole_of_atoms": 42.2, "zero_point_energy_mev_per_atom": 25.5}, "vibrations": {"method": "Our sums over the same harmonic r²SCAN+rVV10 modes and Allen–Feldman diffusivities of our DFT code, with the cells pooled. A participation ratio is 1 where all atoms share a mode's energy equally.", "known_error": "They weren't checked against measurements. In four cells of various glasses, VASP's wavenumbers agreed within about 5 cm⁻¹ (root mean square). So small a cell describes the lowest band poorly, and overstates a localised mode's participation ratio.", "columns": ["per cent of the modes", "their mean diffusivity in mm²/s", "per cent of the conductivity at 300 K", "their mean participation ratio at Γ", "per cent of the infrared intensity at Γ, by the Born charges of cells 1, 2, 3, 4 and 6"], "by_wavenumber_per_cm": {"0 to 20": [2.5, 0.471, 10.9, 0.38, 0.5], "20 to 40": [9.0, 0.284, 23.1, 0.47, 1.4], "40 to 60": [10.9, 0.206, 20.2, 0.47, 2.5], "60 to 80": [11.6, 0.15, 15.7, 0.45, 3.8], "80 to 100": [10.9, 0.113, 11.1, 0.41, 5.0], "100 to 120": [7.8, 0.07, 4.9, 0.32, 5.6], "120 to 140": [5.0, 0.045, 2.0, 0.23, 4.1], "140 to 160": [2.5, 0.029, 0.6, 0.11, 5.5], "160 to 180": [3.9, 0.044, 1.5, 0.13, 14.0], "180 to 200": [9.2, 0.054, 4.2, 0.24, 15.2], "200 to 220": [7.8, 0.038, 2.5, 0.22, 8.1], "220 to 240": [3.4, 0.014, 0.4, 0.08, 3.4], "240 to 260": [2.9, 0.023, 0.5, 0.09, 7.7], "260 to 280": [4.5, 0.027, 0.9, 0.1, 9.2], "280 to 300": [4.9, 0.024, 0.9, 0.09, 8.8], "300 to 320": [3.0, 0.018, 0.4, 0.07, 4.7], "320 to 340": [0.1, 0.008, 0.0, 0.03, 0.5]}}, "dielectric_response": {"method": "Perturbation theory in r²SCAN+rVV10 by our DFT code, on one shifted k-point, with the ions' part from the harmonic modes at Γ. One soft mode can dominate that part in a cell, so these are medians over cells 1, 2, 3, 4 and 6.", "known_error": "These weren't checked against measurements, and defect levels in a quenched cell's gap can inflate them. In 99 chalcogenide cells the electronic constant was a median 6% above that of a method in VASP, and the static one 9%. In cell 6, the program warned that the k-points may be too few for this response.", "electronic_dielectric_constant": 7.76, "static_dielectric_constant": 17.5, "mean_born_charges_e": {"Ge": 2.51, "Sb": 2.88, "Se": -1.53}}, "run_times": ["r²SCAN+rVV10 relaxation, perturbation theory with a field and Allen–Feldman sums in our DFT code, 5 runs (100 atoms): 874 to 1,305 s each on 16 vCPUs (AMD EPYC).", "r²SCAN+rVV10 relaxation, perturbation theory and Allen–Feldman sums in our DFT code (100 atoms): 937 s on 16 vCPUs (AMD EPYC)."]}